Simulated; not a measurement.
{"formula": "TlInP2Se6", "space_group": "P-1", "property": "relaxed structure and ground state", "method": {"name": "revPBE+D3", "program": "dft", "in_general": "The crystal is relaxed with density functional theory in a plane-wave PAW code, using revPBE+D3, with spin. That is revPBE, a GGA functional, with the D3(BJ) correction for dispersion forces. DFT starts from a learned potential's guess (PET-MAD or PET-OMat) where that lies near the starting structure, and from the starting structure too where the guess goes far. A few collinear magnetic orders are tried wherever a moment survives, and the relaxation keeps the starting symmetry unless such an order lowers it. All this is at 0 K, for perfectly ordered crystals, without zero-point energy, spin–orbit coupling or a Hubbard U.", "caveats": ["Spin–orbit coupling, which is left out, may narrow this gap. In our tests on 202 insulators with thallium, pooled over methods from PBE and r²SCAN to hybrids and G₀W₀, it took 0.15 eV off the gap in the median, and up to 1.0."]}, "caution": "Some of these results are doubtful; see the notes after them.", "structure": {"cell": {"a": 6.486, "b": 7.403, "c": 12.589, "alpha": 100.73, "beta": 92.67, "gamma": 114.21}, "sites": [["Tl", "2i", 0.1969, 0.3307, 0.0407], ["In", "2i", 0.2914, 0.0718, 0.5887], ["P", "2i", 0.0668, 0.6432, 0.3081], ["P", "2i", 0.2104, 0.9426, 0.256], ["Se", "2i", 0.0598, 0.2932, 0.5313], ["Se", "2i", 0.0844, 0.9843, 0.7675], ["Se", "2i", 0.2159, 0.5789, 0.8091], ["Se", "2i", 0.3581, 0.9078, 0.1071], ["Se", "2i", 0.3545, 0.5592, 0.3275], ["Se", "2i", 0.4765, 0.165, 0.395]], "relaxed_in": "revPBE+D3", "starting_structure": "a measured one from the Crystallography Open Database", "before_relaxation": {"space_group": "P-1", "cell": {"a": 6.431, "b": 7.5, "c": 12.124, "alpha": 100.55, "beta": 93.74, "gamma": 113.45}, "sites": [["Tl", "2i", 0.1888, 0.3281, 0.0387], ["In", "2i", 0.2938, 0.0696, 0.5937], ["P", "2i", 0.066, 0.6531, 0.2967], ["P", "2i", 0.1999, 0.946, 0.2467], ["Se", "2i", 0.0563, 0.285, 0.5373], ["Se", "2i", 0.0946, 0.9807, 0.7765], ["Se", "2i", 0.2043, 0.5604, 0.8306], ["Se", "2i", 0.329, 0.9095, 0.0897], ["Se", "2i", 0.3573, 0.5744, 0.3171], ["Se", "2i", 0.4689, 0.1586, 0.39]]}}, "values": {"volume_Å3_per_atom": 26.83, "density_g_per_cm3": 5.29, "formation_energy_eV_per_atom": -0.284, "band_gap_eV": 1.42, "least_direct_gap_eV": 1.5, "magnetic_order": "none"}, "measured": ["Measured at 175 K: a = 6.431 Å, b = 7.500 Å, c = 12.124 Å, α = 100.55°, β = 93.74° and γ = 113.45° (McGuire et al., Chemistry of Materials, 2005; COD 4000513). The relaxed volume is 3.0% larger. In the measured cell, the relaxed fractional coordinates put the farthest atom 0.32 Å from its measured place. One Tl atom's nearest neighbours in the measured crystal include Se at 3.30 Å, and in the relaxed one those two lie 3.71 Å apart."], "notes_on_the_results": {"notes": ["Relaxed TlInP₂Se₆: space group P-1, 20 atoms in the primitive cell, 26.83 Å³ per atom, 5.29 g/cm³", "Neighbours: Tl has 9 Se at 3.53 to 3.91 Å [1 more Se at 4.29 Å]. In has 6 Se at 2.72 to 2.84 Å [InSe₆ octahedron, angles 80 to 102°]. P1 and P2 have 3 Se at 2.15 to 2.26 Å and 1 P at 2.26 Å. Se1 and Se6 have 1 P at 2.25 to 2.26 Å and 2 In at 2.77 to 2.84 Å. Se2 has 1 P at 2.21 Å, 1 In at 2.72 Å (P–Se–In 102°) and 2 Tl at 3.69 and 3.73 Å. Se3 and Se4 have 1 P at 2.15 to 2.17 Å and 3 Tl at 3.53 to 3.91 Å. Se5 has 1 P at 2.21 Å, 1 In at 2.72 Å (P–Se–In 102°) and 1 Tl at 3.59 Å. The shortest In–In distance is 3.93 Å and Tl–P 4.04 Å.", "DFT ends in this structure from the starting structure. From a learned potential's guess it ends in another form, which isn't clearly lower.", "Formation energy: −0.284 eV per atom, from hcp Tl (space group P6_3/mmc), fcc In (space group Fm-3m, not its usual form), black P (space group Cmce; measured enthalpies usually start from red P or else from white P, which lies higher) and trigonal Se (space group P3_121).", "D3's coefficients for Tl aren't steady in this crystal. As its lengths go from 85% to 102%, their change moves D3's energy by 80 meV per atom, by the program s-dftd3. In our tests of HSE06+D3, crystals in which it moved by over 8 meV per atom typically came out 2% larger in volume than in r²SCAN+rVV10, and others 3% smaller. So this cell and its energy may be false.", "Magnetism: no moments survive from a start with parallel spins.", "Band gap (revPBE+D3): 1.42 eV, indirect, from a point near k = (−0.4, 0.17, 0.5) to a point near k = (0, −0.08, 0.44). The least direct gap is 1.50 eV, at a point near k = (−0.47, 0.3, 0.38). Spin–orbit coupling, which is left out, may narrow this gap. In our tests on 202 insulators with thallium, pooled over methods from PBE and r²SCAN to hybrids and G₀W₀, it took 0.15 eV off the gap in the median, and up to 1.0. Here k is in the reciprocal axes of the conventional cell."], "on_the_method": {"caveats": ["D3's coefficients for Tl aren't steady in this crystal. As its lengths go from 85% to 102%, their change moves D3's energy by 80 meV per atom, by the program s-dftd3. In our tests of HSE06+D3, crystals in which it moved by over 8 meV per atom typically came out 2% larger in volume than in r²SCAN+rVV10, and others 3% smaller. So this cell and its energy may be false.", "D3's coefficients change steeply with this crystal's size, which may have given it a false cell, energy, modulus or magnetic order."]}}, "run_times": {"this_calculation": ["revPBE+D3 single point, 2 runs (20 atoms, 18 k-points, spin-polarised): 24 s each on 4 vCPUs (AMD EPYC).", "revPBE+D3 relaxation, 7 runs (20 atoms): from 7 s (18 k-points, 2 steps) to 33 s (18 k-points, 6 steps) on 16 vCPUs, summing to 2.6 min.", "revPBE+D3 single point with band energies, 2 runs (20 atoms, 18 k-points): 13 s (bands at 88 k-points) and 13 s (bands at 59 k-points) on 16 vCPUs (AMD EPYC).", "revPBE+D3 single point with band energies, 2 runs (20 atoms, 18 k-points, bands at 15 k-points): 19 to 49 s each on 4 vCPUs (AMD EPYC).", "s-dftd3, D3 dispersion energies at several volumes (20 atoms): 2 s on 4 vCPUs (Intel Xeon).", "Together these used 57 vCPU-minutes."]}}